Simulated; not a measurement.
{"formula": "Sr6Si2O", "space_group": "P2_1/c", "property": "spin–orbit splittings at the band edges", "method": {"name": "r²SCAN with spin–orbit coupling", "program": "dft", "known_error": "In our tests on 11 semiconductors with no atom heavier than tellurium, r²SCAN's split-off energies were typically 5% under the measured ones (in Carrier and Wei, arXiv:cond-mat/0403409), while its gaps are usually too narrow, and its spin splittings have had only one test against measurement (Sakano et al., arXiv:1205.3005)."}, "notes": ["The bands, and so the gap, were made self-consistent with spin–orbit coupling, with no atom moved.", "The crystal has an inversion, which with time reversal keeps every level twofold, so no band's spins are split.", "Coordinates of k are in the reciprocal axes of the conventional cell."], "caution": "The crystal's structure or ground state is in some doubt; see the notes after the results.", "structure": {"cell": {"a": 7.205, "b": 7.627, "c": 12.574, "beta": 124.84}, "sites": [["Sr", "4e", 0.1511, 0.0254, 0.2421], ["Sr", "4e", 0.2358, 0.7052, 0.0486], ["Sr", "4e", 0.3409, 0.1868, 0.0482], ["Si", "4e", 0.2692, 0.0672, 0.7503], ["O", "2a", 0, 0, 0]], "relaxed_in": "r²SCAN", "starting_structure": "a calculated one from the Alexandria database"}, "values": {"r²SCAN_gap_without_the_coupling_eV": 0.4, "r²SCAN_gap_with_the_coupling_eV": 0.4, "valence_top_at": "zone-boundary point k = (0.5, 0, 0)", "conduction_bottom_at": "near k = (0.01, 0.06, 0.07)", "valence_spin_splitting_meV": 0, "valence_spin_splitting_coefficient_α_eV_Å": 0, "conduction_spin_splitting_meV": 0, "conduction_spin_splitting_coefficient_α_eV_Å": 0}, "ground_state": {"method": "r²SCAN", "program": "dft", "energy_above_hull_meV_per_atom": 72, "magnetic_order": "none", "kind_of_order_is_decided_in_this_method": false}, "notes_on_the_results": {"notes": ["Without the coupling, neither edge is a threefold level that lies clear of the other bands, so no split-off energy is given.", "The remaining notes are on the crystal's structure and ground state.", "A rougher run with a net moment of 2 μB held in the primitive cell lay 6.3 meV per atom lower, so a state with moments probably lies lower.", "In r²SCAN, a gap as narrow as this crystal's is often half the real one, or less."]}, "run_times": {"this_property": ["r²SCAN+SOC single point with band energies (18 atoms, 36 k-points, with a search for the band edges over many further k-points): 37 s on 16 vCPUs (AMD EPYC)."]}}